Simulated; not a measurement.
{"formula": "C6H6ClN3O2", "space_group": "Pc", "property": "band gap", "method": {"name": "HSE06, without phonons or spin–orbit coupling, but for the values that name the coupling", "program": "dft", "known_error": "In our tests on crystals of molecules or rare-gas atoms, HSE06's gap was 2 to 4.6 eV narrower than our G₀W₀'s and 3.8 narrower than one measured band gap, though 0.3 above one edge of absorption."}, "notes": ["Coordinates of k are in the reciprocal axes of the conventional cell."], "structure": {"cell": {"a": 3.722, "b": 9.926, "c": 9.722, "beta": 96.65}, "sites": [["C", "2a", 0, 0.0138, 0], ["C", "2a", 0.1499, 0.4195, 0.0787], ["C", "2a", 0.2744, 0.1814, 0.1472], ["C", "2a", 0.3188, 0.3265, 0.1706], ["C", "2a", 0.3839, 0.4107, 0.7124], ["C", "2a", 0.531, 0.3788, 0.2903], ["H", "2a", -0.0185, 0.3872, -0.014], ["H", "2a", 0.2569, 0.0351, 0.4893], ["H", "2a", 0.6874, 0.2007, 0.3717], ["H", "2a", 0.828, 0.0128, 0.9017], ["H", "2a", 0.8706, 0.3441, 0.4674], ["H", "2a", 0.8711, 0.0358, 0.5816], ["O", "2a", 0.0544, 0.154, 0.0324], ["O", "2a", 0.419, 0.0939, 0.2233], ["N", "2a", 0.1762, 0.4472, 0.5979], ["N", "2a", 0.5603, 0.486, 0.808], ["N", "2a", 0.7064, 0.3012, 0.3868], ["Cl", "2a", 0.425, 0.2379, 0.737]], "relaxed_in": "r²SCAN+rVV10", "starting_structure": "a measured one from the Crystallography Open Database"}, "values": {"band_gap_eV": 4.15, "gap_type": "direct", "valence_top_at": "zone-boundary point k = (0.5, 0.5, 0)", "conduction_bottom_at": "zone-boundary point k = (0.5, 0.5, 0)", "least_direct_gap_eV": 4.15, "band_gap_with_spin_orbit_eV": 4.15}, "ground_state": {"method": "r²SCAN+rVV10", "program": "dft", "energy_above_hull_meV_per_atom": 247, "band_gap_eV": 3.31, "magnetic_order": "none"}, "notes_on_the_results": {"notes": ["The conduction bands are as low at the zone-boundary point k = (0.5, 0, 0), to within 0.01 eV.", "Spin–orbit coupling doesn't change the gap in r²SCAN on this structure, and so is taken not to change HSE06's.", "The remaining notes are on the crystal's structure and ground state.", "Its volume ends 8% smaller than in the measured structure from which it began. The calculation leaves out thermal and zero-point expansion."]}, "run_times": {"this_property": ["HSE06 single point with band energies (36 atoms, 20 k-points, bands at 6 k-points): 25 s on 16 vCPUs (AMD EPYC).", "r²SCAN single point (36 atoms, 36 k-points): 16 s on 4 vCPUs (AMD EPYC).", "r²SCAN single point (36 atoms, 120 k-points): 13 s on 16 vCPUs (AMD EPYC).", "r²SCAN single point with band energies, 2 runs (36 atoms, 36 k-points): 10 s (bands at 22 k-points) and 18 s (bands at 92 k-points) on 16 vCPUs (AMD EPYC).", "r²SCAN+SOC single point with band energies (36 atoms, 36 k-points, with a search for the band edges over many further k-points): 88 s on 16 vCPUs (AMD EPYC).", "Together these used 42 vCPU-minutes.", "Of these, the runs added for a study of the band edges with spin–orbit coupling (methods run: r²SCAN, r²SCAN+SOC) used 35 vCPU-minutes.", "A calculation may also rest on runs that weren't added for it."]}}